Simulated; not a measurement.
{"formula": "GeSe", "space_group": "Pnma", "property": "a dopant's or impurity's charge states, levels and formation energy", "of": {"defect": "Fe on Ge's site"}, "series": ["Guests on Ge's site in GeSe (Pnma)", "Fe on Ge's site in different crystals"], "results": {"r²SCAN+rVV10": {"method": {"name": "r²SCAN+rVV10 supercell at one k-point, searched from several starting structures in PBEsol, corrected for its size, and set against HSE06's band edges", "program": "VASP 6.6.1 for the supercells and the alignment of the band edges, and our DFT code for the host's permittivities, gap in HSE06 and competing phases, with our own scripts for the search, the relaxations and the size correction", "known_error": "As it's run here, against 45 measured levels of 3d metals on a site (19 in Si or Ge), this method was 0.21 eV off on average, or 17% of the gap (101% at worst), and mostly too high, where guessing mid-gap is 24% off. Any that it didn't find in the gap (8) count as at its edge. That missed our pass mark, since it often mistook the change from one guest to another. As it's run here, 30 levels of 3d metals were 0.19 eV from measured ones on average, or 22% of their mean depth, and mostly too high. Any that it didn't find in the gap (1) count as at its edge. The tests of the method as it's run here weren't blind: the calculation, and our rules for which values count, were refined after results on those cases had been seen, though nothing was fitted to them. With earlier builds and no larger supercell, a blind test passed our mark on 28 levels of Ti to Cu, nearly all in tetrahedral semiconductors, whose depths were 0.18 eV from measured ones on average (21% of the mean depth), though both in gaps of over 3.5 eV were 0.8 eV too high. Formation energies were checked only for 8 interstitial 3d metals in Si, and were 0.43 eV (16%) from measured ones on average, and mostly too low.", "formation_energies": "They are VASP's, and aren't shifted to our DFT code's, since no repeat in that code gave one. Only one of the host's elements is set by our DFT code's formation energy of the host. VASP's PAW files here are lighter, and on 247 binary compounds such files' formation energies differed from our DFT code's by 2% on average, but by up to 0.6 eV an ion in oxides."}, "values": {"stable_charges": null, "transition_levels": null, "formation_energy_with_fermi_level_at_valence_band_top_eV": null, "formation_energy_with_fermi_level_in_mid_gap_eV": null}}, "HSE06": {"method": {"name": "HSE06 supercell at one k-point, with the atoms relaxed from where r²SCAN+rVV10 left them after a search in PBEsol, and corrected for its size", "program": "Our DFT code, after the semilocal runs in VASP 6.6.1, with our own scripts for the search, the relaxations and the size correction", "known_error": "As it's run here, against 45 measured levels of 3d metals on a site (19 in Si or Ge), this method was 0.18 eV off on average, or 16% of the gap (101% at worst), where guessing mid-gap is 24% off. Any that it didn't find in the gap (7) count as at its edge. That missed our pass mark, since it often mistook the change from one guest to another. As it's run here, 30 levels of 3d metals were 0.18 eV from measured ones on average, or 21% of their mean depth. Any that it didn't find in the gap (5) count as at its edge. The tests of the method as it's run here weren't blind: the calculation, and our rules for which values count, were refined after results on those cases had been seen, though nothing was fitted to them."}, "values": {"stable_charges": null, "transition_levels": null}}, "DD-RSH-CAM": {"method": {"name": "DD-RSH-CAM supercell at one k-point, with the atoms relaxed from where r²SCAN+rVV10 left them after a search in PBEsol, and corrected for its size", "program": "Our DFT code, after the semilocal runs in VASP 6.6.1, with our own scripts for the search, the relaxations and the size correction", "known_error": "As it's run here, against 42 measured levels of 3d metals on a site (19 in Si or Ge), this method was 0.23 eV off on average, or 19% of the gap (89% at worst), where guessing mid-gap is 24% off. Any that it didn't find in the gap (7) count as at its edge. That missed our pass mark, since it often mistook the change from one guest to another. It gave no value for 3 more. As it's run here, 27 levels of 3d metals were 0.44 eV from measured ones on average, or 51% of their mean depth. We count that as a miss. Any that it didn't find in the gap (7) count as at its edge. It gave no value for 3 more, which may be the harder ones. The tests of the method as it's run here weren't blind: the calculation, and our rules for which values count, were refined after results on those cases had been seen, though nothing was fitted to them."}, "values": {"stable_charges": null, "transition_levels": null}}}, "explaining_quantities": {"about": "These are for the first supercell, and the charges that came out stable, except those whose energy is only an estimate. Each functional relaxes from the last one's structure, and stops once it's predicted to gain under 8 meV more (16 in r²SCAN, after its first step), so distances may be a few hundredths of an Å off its own minimum, or still the last one's. One k-point can split bonds that should be equal, by as much as 6% for a soft centre in a narrow gap, and so a splitting of that size doesn't show a real distortion. A guest's move off its site may be false too. Orbitals are Kohn–Sham ones at the supercell's one k-point, which misses the band edges, and count from that functional's own valence-band top with no correction for the cell's charge, so they aren't transition levels. The nearest atoms needn't all be bonded.", "host_band_edges_on_r²SCAN+rVV10's_structure_with_the_mean_potentials_aligned": {"r²SCAN+rVV10": {"valence_band_top_eV": 0.0, "conduction_band_bottom_eV": 1.02}, "HSE06": {"valence_band_top_eV": -0.15, "conduction_band_bottom_eV": 1.21}}, "r²SCAN+rVV10": {"moments_and_shares": "within VASP's atomic spheres", "nearest_atoms_of_the_replaced_atom_Å": {"Se": [2.54, 2.55, 2.56]}, "by_charge": {"0": {"is_settled": false, "nearest_atoms_Å": {"Se": [2.59, 2.77]}, "guest_off_its_site_Å": 0.68, "largest_move_of_a_host_atom_Å": 0.57, "the_cell's_moment_μB": 4, "moment_on_the_guest_μB": 3.39, "highest_filled_orbital": {"eV": -0.1, "percent_on_the_guest": 6}, "lowest_empty_orbital": {"eV": 0.87, "percent_on_the_guest": 82}}, "-3": {"is_settled": false, "nearest_atoms_Å": {"Se": [2.5], "Ge": [2.51, 2.55]}, "guest_off_its_site_Å": 0.21, "largest_move_of_a_host_atom_Å": 1.34, "the_cell's_moment_μB": 3, "moment_on_the_guest_μB": 2.82, "highest_filled_orbital": {"eV": 0.57, "percent_on_the_guest": 76}, "lowest_empty_orbital": {"eV": 1.24, "percent_on_the_guest": 12}}}}, "HSE06": {"moments_and_shares": "Hirshfeld's and Voronoi's, in our DFT code", "nearest_atoms_of_the_replaced_atom_Å": {"Se": [2.53, 2.55, 2.56]}, "by_charge": {"0": {"is_settled": false, "nearest_atoms_Å": {"Se": [2.5, 2.59, 2.79]}, "guest_off_its_site_Å": 0.66, "largest_move_of_a_host_atom_Å": 0.53, "the_cell's_moment_μB": 4, "moment_on_the_guest_μB": 3.58, "highest_filled_orbital": {"eV": -0.13, "percent_on_the_guest": 2}, "lowest_empty_orbital": {"eV": 1.71, "percent_on_the_guest": 8}}}}}, "structure": {"host": {"relaxed_in": "r²SCAN+rVV10", "relaxed_by": "our DFT code", "cell": {"a": 10.967, "b": 3.797, "c": 4.549}, "sites": [["Ge", "4c", 0.1245, 0.25, 0.1161], ["Se", "4c", 0.3517, 0.25, 0.9891]], "starting_structure": "a measured one from the Crystallography Open Database"}, "defect_in_r²SCAN+rVV10": {"supercell_vectors_Å": [[0.0, -3.797, -9.098], [0.0, -11.391, 0.0], [-10.967, 0.0, -4.549]], "the_16_nearest_atoms_from_the_guest_by_charge_Å": {"0, not settled": [["Se", 0.68, 2.01, 1.25], ["Se", 0.7, -2.0, 1.26], ["Se", 2.37, 0.01, -1.03], ["Se", -2.42, -0.05, 1.33], ["Ge", -2.14, 1.79, -1.59], ["Ge", -2.08, -1.88, -1.61], ["Ge", 0.41, -3.82, -0.44], ["Ge", 0.43, 3.83, -0.46], ["Se", 0.73, 1.92, -3.4], ["Ge", 0.48, -0.01, 3.98], ["Se", 0.75, -1.91, -3.46], ["Ge", 3.19, -1.85, 1.73], ["Ge", 3.17, 1.93, 1.74], ["Se", -2.57, -0.04, -3.31], ["Ge", -2.18, 1.89, 3.04], ["Ge", -2.14, -1.98, 3.03]], "-3, not settled": [["Se", 2.42, 0.03, -0.51], ["Se", 0.13, 1.9, 1.6], ["Se", 0.03, -1.91, 1.62], ["Ge", -1.64, -1.47, -1.21], ["Ge", -1.72, 1.41, -1.25], ["Se", 0.27, -1.84, -2.92], ["Se", 0.21, 1.83, -2.96], ["Ge", -0.18, 3.78, -0.03], ["Se", -3.26, -0.04, 1.92], ["Ge", -0.28, -3.81, 0.01], ["Ge", 2.48, -1.88, 2.26], ["Ge", 2.56, 1.91, 2.25], ["Se", -3.0, -0.06, -2.95], ["Ge", 3.28, -1.85, -1.94], ["Ge", 3.4, 1.91, -1.91], ["Se", 2.27, -3.79, -0.56]]}}}, "notes": {"on all the methods": ["Charges from +2 to −4 were calculated, in a supercell of 48 atoms whose images lie 9.9 Å apart. There, at one mean-value k-point, away from Γ, VASP relaxed 41 defect structures with PBEsol, and then, with r²SCAN+rVV10, the best at each charge that the defect held. A relaxation stops, often at its first step in the second functional, once it is predicted to gain under 4 meV more in the first or 8 meV in the second (16 after its first step), and that gain is counted. One that runs out of steps may have up to 50 meV left. The size correction (after Kumagai and Oba) uses a static permittivity of 17 to 22 by axis.", "An electron that might trap itself beside it wasn't sought.", "Every value leaves out spin–orbit coupling, which in r²SCAN+rVV10 narrows the host's gap by 0.02 eV (2%).", "The host was relaxed with its symmetry kept. On a coarser k-mesh that both codes took, VASP's gap with the supercell's PAW files differs from our DFT code's in HSE06 by −0.004 eV (−0.3%), and in DD-RSH-CAM by +0.037 eV (+2.8%).", "DD-RSH-CAM's share of exact exchange comes from the electronic permittivity in r²SCAN, and wasn't made self-consistent. Fitted to the screening in the random-phase approximation on r²SCAN's bands, its inverse range is 1.23 Å⁻¹.", "The search can miss a lower structure. In the quickest 59 settled defects of a random sample, twelve further random starting structures at each charge that they held lowered the least energy at some Fermi level by over 0.1 eV in 8, in r²SCAN's first supercell, and by up to 1.3 eV (26% of that gap). This record's search had no such random structures.", "These energies are the first supercell's alone, at one k-point. ", "To scale any error here, 0.1 eV is 7.4% of this crystal's gap in HSE06. The tests and other runs of ours that the methods' notes cite mostly used earlier builds of the programs."], "on r²SCAN+rVV10": ["The band edges are HSE06's, by our DFT code, 1.4 eV apart, with the top placed by VASP. Aligned by the mean electrostatic potential, HSE06's valence-band top lies 0.15 eV below r²SCAN+rVV10's, and its conduction-band bottom 0.19 eV above r²SCAN+rVV10's, whose gap is 1.02 eV with the supercell's settings. Unless it is said below, a deep level stays put while those edges move, so its depth changes by that edge's shift.", "The defect's levels aren't settled, since at a charge of −1, −2, −3 and −4 a rearrangement reached the far half of the cell. Started from the same rearrangement, the perfect supercell gains nothing that matters in PBEsol, so the rearrangement is the defect's own, and reaches too far for this cell.", "The study goes on without counting those runs of the defect, so none of the numbers below is settled. That leaves no calculated state at a charge of −1, though one there may be stable. It may lie far lower, so any formation energy below may be far too high, and any charge beyond those that were calculated is a guess. As the Fermi level rises through the gap, the defect's charge goes from 0 to −3. (0/−3) isn't settled: at a charge of −1, a state that holds its hole may be missing. The charge of 0 may not be stable at all, since the state at a charge of −1 may lie lower.", "Formation energy, not settled: 0.93 eV with the Fermi level in mid-gap (0.93 eV at the valence-band top and 0.44 eV at the conduction-band bottom), under the conditions of growth that favour the defect most, with chemical potentials, counted from the elements at 0 K, of −0.33 eV for Fe and 0.00 eV for Ge, in equilibrium with elemental Ge, solid GeSe₂ from the Materials Project and solid FeSe from the Materials Project. These energies put the crystal 12 meV per atom above its competing phases of other formulas, which is within the functional's error, so it is taken as level with them, which narrows the chemical potentials' range or fixes them.", "At a charge of −3 the defect can capture a hole from the valence-band top, which frees 1.18 eV. Its luminescence isn't settled, since its levels aren't, so these numbers are only for information. The atoms then move, by 3.0 amu^½ Å in mass-weighted distance, and give 0.14 eV to phonons, so the emission peaks at 1.04 eV. Of that relaxation, 0.04 eV is the correction for the cell's size, mostly for the ions' polarisation beyond it. The motion and its forces are only those within the cell. By the forces that set off that motion, the phonons' mean energy is 20 meV, and so the Huang–Rhys factor is 6.9. That makes the band 0.12 eV wide at half its height in the cold, and 0.20 eV at 300 K. The two states' parabolas cross 2.0 eV up, which is the classical barrier to capture without light. Any error in HSE06's gap passes into these energies. This capture is at the level (−2/−3), 1.18 eV above the valence-band top and 0.18 eV below the conduction-band bottom. That isn't among the levels above, since the state at a charge of −2 misses being stable by 0.01 eV where it comes nearest.", "At a charge of −1, −2, −3 and −4 at least one starting structure didn't settle, or moved atoms too far out for this cell, and is left out. Where Fe has a partly filled d or f shell, its levels are less sure, since r²SCAN misplaces such a shell.", "These further numbers aren't settled. States at a charge of −1, −2, −3 and −4 aren't counted, since a rearrangement reached the far half of the cell. If they are counted, then by r²SCAN+rVV10's own states, at +2, +1, 0, −1, −2, −3 and −4, the metastable (−1/−2) lies 0.61 eV below the conduction-band bottom, (0/−3) lies 0.16 eV below the conduction-band bottom, the uncounted state at a charge of −1 misses being stable by 0.46 eV, the uncounted state at a charge of −2 misses being stable by 0.36 eV, the uncounted state at a charge of −3 misses being stable by 0.07 eV and the uncounted state at a charge of −4 misses being stable by 0.44 eV.", "The chemical potentials rest on energies at 0 K in r²SCAN+rVV10, by our DFT code, of the elements, the host and any competing phases, each relaxed within its symmetry and searched for lower magnetic states in small cells. Those phases were picked from lists of known and predicted crystals by earlier calculations and learned potentials' estimates, so one may have been missed. Unmeasured cells that seem to be only the host with a little of the guest weren't counted.", "Only the nearest neighbours are listed, so longer bonds may be left out."], "on HSE06": ["The defect's levels aren't settled, since at a charge of −1, −2, −3 and −4 a rearrangement reached the far half of the cell. Started from the same rearrangement, the perfect supercell gains nothing that matters in PBEsol, so the rearrangement is the defect's own, and reaches too far for this cell. The study goes on without counting those runs of the defect, so none of the numbers below is settled. That leaves no calculated state at a charge of −1, though one there may be stable. It may lie far lower, so any formation energy below may be far too high, and any charge beyond those that were calculated is a guess.", "Our DFT code then relaxed the perfect cell and nine of the defect's structures in HSE06, on the same lattice but without dispersion forces. The perfect cell's atoms moved by up to 0.02 Å, which gained 0.01 eV, and the defect's structures were given the same moves beforehand. The valence-band top and the gap of 1.37 eV are HSE06's by our DFT code for the crystal's own cell, whose atoms were relaxed likewise, but on a k-mesh and with its symmetry kept. That widened the gap by 0.01 eV.", "At each structure's end our DFT code searched for a lower electronic state, with the net spin free. The atoms were held in that search, so it can miss a state that is lower only once they have moved. For the states that count it found none more than 0.03 eV lower.", "The states that are counted give no level in the gap.", "Counting from the valence-band top, the study from r²SCAN+rVV10's energies, in HSE06's gap of 1.36 eV on r²SCAN's structure, has (0/−3) unsettled at 1.19 eV.", "In HSE06 some of the charge is in a band at a charge of +1, so that state is left out.", "The defect's own relaxation in HSE06 gained 0.03 eV at 0, 0.09 eV at −2, 0.05 eV at −3 and 0.16 eV at −4.", "At a charge of −1, −2, −3 and −4 at least one starting structure didn't settle, or moved atoms too far out for this cell, and is left out. Where Fe has a partly filled d or f shell, its levels are less sure, since its starting structures and spins come from semilocal functionals, and a hybrid too can misplace such a shell.", "These further numbers aren't settled. States at a charge of −1, −2, −3 and −4 aren't counted, since a rearrangement reached the far half of the cell before the hybrid's own relaxation. If they are counted, then by HSE06's own states, at +1, 0, −1, −2, −3 and −4, (0/−3) lies 0.07 eV below the conduction-band bottom, the uncounted state at a charge of −1 misses being stable by 0.05 eV, the uncounted state at a charge of −2 misses being stable by 0.12 eV and the uncounted state at a charge of −4 misses being stable by 0.80 eV.", "Only the nearest neighbours are listed, so longer bonds may be left out."], "on DD-RSH-CAM": ["The defect's levels aren't settled, since at a charge of −1, −2, −3 and −4 a rearrangement reached the far half of the cell. Started from the same rearrangement, the perfect supercell gains nothing that matters in PBEsol, so the rearrangement is the defect's own, and reaches too far for this cell. The study goes on without counting those runs of the defect, so none of the numbers below is settled. That leaves no calculated state at a charge of −1, though one there may be stable. It may lie far lower, so any formation energy below may be far too high, and any charge beyond those that were calculated is a guess.", "Our DFT code then relaxed the perfect cell and nine of the defect's structures in DD-RSH-CAM, on the same lattice but without dispersion forces. The perfect cell's atoms moved by up to 0.02 Å, which gained 0.01 eV, and the defect's structures were given the same moves beforehand. The valence-band top and the gap of 1.31 eV are DD-RSH-CAM's by our DFT code for the crystal's own cell, whose atoms were relaxed likewise, but on a k-mesh and with its symmetry kept. That hardly changed the gap. DD-RSH-CAM's share of exact exchange falls from 100% at short range to 8% at long range, which is the inverse of the crystal's electronic permittivity, and is half way between at 0.4 Å.", "At each structure's end our DFT code searched for a lower electronic state, with the net spin free. The atoms were held in that search, so it can miss a state that is lower only once they have moved. For the states that count it found none more than 0.03 eV lower.", "Its levels in DD-RSH-CAM aren't settled, since not every run finished soundly.", "Counting from the valence-band top, the study from r²SCAN+rVV10's energies, in HSE06's gap of 1.4 eV, has (0/−3) unsettled at 1.19 eV.", "These further numbers aren't settled. States at a charge of −1, −2, −3 and −4 aren't counted, since a rearrangement reached the far half of the cell before the hybrid's own relaxation. If they are counted, then by DD-RSH-CAM's own states, at +1, 0, −1, −2, −3 and −4, (0/−2) lies 0.07 eV below the conduction-band bottom, the uncounted state at a charge of −1 misses being stable by 0.16 eV, the uncounted state at a charge of −3 misses being stable by 0.43 eV and the uncounted state at a charge of −4 misses being stable by 3.91 eV. The energy of so spread an electron depends on the cell. At its one k-point, the perfect crystal's lowest empty level lies 0.37 eV above the conduction-band bottom, and the electron gains up to 0.14 eV by exchange with itself."]}, "run_times": ["HSE06 single point, with a search for lower states, in our DFT code (48 atoms): 469 s on 8 vCPUs (Intel Xeon).", "HSE06 relaxation, with a search for lower states, in our DFT code, 10 runs (48 atoms): 221 to 6,803 s each on 8 vCPUs (AMD EPYC, Intel Xeon).", "HSE06 band edges of the host in our DFT code, 2 runs (8 atoms): 18 to 19 s each on 16 vCPUs (AMD EPYC).", "HSE06 relaxation of the host's own cell in our DFT code (8 atoms): 38 s on 8 vCPUs (Intel Xeon).", "DD-RSH-CAM single point, with a search for lower states, in our DFT code (48 atoms): 608 s on 8 vCPUs (Intel Xeon).", "DD-RSH-CAM relaxation, with a search for lower states, in our DFT code, 9 runs (48 atoms): 632 to 30,951 s each on 8 vCPUs (AMD EPYC, Intel Xeon).", "DD-RSH-CAM band edges of the host in our DFT code, 2 runs (8 atoms): 24 to 34 s each on 16 vCPUs (AMD EPYC).", "DD-RSH-CAM relaxation of the host's own cell in our DFT code (8 atoms): 96 s on 8 vCPUs (Intel Xeon).", "DD-RSH-CAM relaxation, with a search for lower states, in our DFT code, which ended unfinished: 21,604 s on 8 vCPUs (Intel Xeon)."]}